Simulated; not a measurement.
{"formula": "WC", "space_group": "P-6m2", "property": "surface energy and work function", "of": {"face": "(1 0 -1 0)", "terminations": ["W, with C at 0.84 Å beneath it as cut", "C, with W at 0.84 Å beneath it as cut"]}, "method": {"name": "r²SCAN on a slab", "program": "dft", "known_error": "In our r²SCAN tests, work functions were 0.2 eV too low on average and up to 0.7 (37 faces of 16 crystals), and five elements' mean surface energies within 21% of measurement; compounds' are untested."}, "notes": ["The surface stress is rough: in our test on one face of a metal, it went from 0.8 to 1.9 N/m with the mesh and the thickness.", "The cut breaks 24.2 W–C (2.20 Å) and 24.2 W–W (2.91 Å) bonds per nm², for the two new faces together.", "The slab's two sides differ, so its energy and stress are their means, and any pair of numbers is in the order of the terminations.", "The slab is bare and stoichiometric. A learned potential (PET-OMat) chose its cut and starting positions, from which r²SCAN relaxed it, with its middle held. A reconstruction may have been missed, and no other thickness was tried.", "The values leave out spin–orbit coupling."], "values": {"mean_surface_energy_J_per_m2": 3.96, "work_function_eV": [5.35, 5.4], "mean_tensile_surface_stress_averaged_over_directions_N_per_m": 3.0, "outer_atoms_move_out_from_slab_middle_A": [{"W": -0.06}, {"C": -0.21}]}, "measured": ["Measured on WC (P-6m2): mean surface energy 2.8 J/m².", "Measured on WC (P-6m2): work function 4.3 eV (approximate value).", "Measured on WC (P-6m2): work function 4.3 eV."], "structure": {"cell": {"a": 2.912, "c": 2.836}, "sites": [["W", "1a", 0, 0, 0], ["C", "1d", "1/3", "2/3", 0.5]], "relaxed_in": "r²SCAN", "starting_structure": "a measured one from the Crystallography Open Database", "slab": {"atoms": 12, "thickness_A": 15.1, "surface_cell": {"a": 2.84, "b": 2.91, "gamma": 90.0}}}, "ground_state": {"method": "r²SCAN", "program": "dft", "energy_above_hull_meV_per_atom": 0, "magnetic_order": "none"}, "run_times": {"this_property": ["The learned potential PET-OMat, first guess at the structure, which DFT may not use (2 atoms): 9 s on 4 vCPUs (AMD EPYC).", "The learned potential PET-OMat, screening and relaxations of candidate slabs, 3 runs (at most 112 atoms): from 15 s (1 face) to 82 s (12 faces) on 16 vCPUs, summing to 2.1 min.", "r²SCAN relaxation in a fixed cell, 3 runs (cell with vacuum): from 50 s (16 atoms, 169 k-points, 5 steps) to 1.9 min (24 atoms, 104 k-points, 6 steps) on 16 vCPUs, summing to 4.1 min.", "r²SCAN single point, 3 runs (cell with vacuum): from 10 s (12 atoms, 380 k-points) to 24 s (24 atoms, 209 k-points) on 16 vCPUs (AMD EPYC), summing to 50 s.", "r²SCAN single point, 3 runs: from 11 s (4 atoms, 4,807 k-points) to 28 s (2 atoms, 12,635 k-points) on 4 vCPUs (AMD EPYC), summing to 52 s.", "Together these used 1.9 vCPU-hours.", "These runs were for 3 cuts of its faces together."]}}